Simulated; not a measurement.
{"formula": "Mg2PdCu2", "space_group": "R-3m", "property": "electric field gradients and quadrupole couplings", "method": {"name": "r²SCAN", "program": "our DFT code", "known_error": "In our tests on 74 crystals, 83 quadrupole couplings of various elements lay typically 10% from the measured ones, and within 25% four times in five, though small ones can be far off."}, "notes": ["The gradients are for atoms at rest. Vzz is the tensor's principal value of largest size. A coupling is the size of eQVzz/h, for the isotope's tabulated quadrupole moment Q (Stone, IAEA, INDC(NDS)-0833, 2021).", "The gradient at Pd is what is left of large parts that cancel. In our repeats of gradients over 0.3 × 10²¹ V/m² that passed our other checks, our DFT code's and VASP's sizes differed by over a quarter at 3 of 36 sites of Pd and 12 of 55 of Pt."], "caution": "Some of these results are doubtful; see the notes after them.", "values": {"sites": {"Mg": {"Vzz_1e21_V_per_m2": 0.97, "asymmetry": 0.0, "isotope": "25Mg", "quadrupole_coupling_size_MHz": 4.68, "highest_NQR_line_MHz": 1.4}, "Pd": {"Vzz_1e21_V_per_m2": -9.94, "asymmetry": 0.0, "isotope": "105Pd", "quadrupole_coupling_size_MHz": 159, "highest_NQR_line_MHz": 47.6}, "Cu": {"Vzz_1e21_V_per_m2": -1.88, "asymmetry": 0.0, "Vzz_axis": "along c (towards a neighbouring Pd)", "isotope": "63Cu", "quadrupole_coupling_size_MHz": 10.0, "highest_NQR_line_MHz": 5.01}}}, "structure": {"cell": {"a": 4.285, "c": 13.846}, "sites": [["Mg", "6c", 0, 0, 0.3977], ["Pd", "3a", 0, 0, 0], ["Cu", "6c", 0, 0, 0.1905]], "relaxed_in": "r²SCAN", "starting_structure": "a calculated one from the Alexandria database"}, "ground_state": {"method": "r²SCAN", "program": "our DFT code", "energy_above_hull_meV_per_atom": 105, "magnetic_order": "none"}, "notes_on_the_results": {"notes": ["By Löwdin's projections, Cu's d orbitals hold 9.84 electrons, and dxy + dx²−y² − (dxz + dyz)/2 − dz² is 0.00, with z along the axis of Vzz. These counts move charge from anions to cations, so they compare only between sites with like neighbours, and to about 0.03 electron. A positive imbalance makes Vzz more positive, but uneven p orbitals, which aren't counted, often outweigh it.", "At Mg and Pd, a coarser mesh of k-points may change the gradient by up to a quarter, or by 0.04 × 10²¹ V/m² where it is small."]}, "run_times": {"this_property": ["Our DFT code, r²SCAN single point with electric field gradients (5 atoms, 5,600 k-points): 16 s on 16 vCPUs (Intel Xeon).", "Our DFT code, r²SCAN single point with electric field gradients (5 atoms, 2,700 k-points): 19 s on 4 vCPUs (Intel Xeon).", "Our DFT code, r²SCAN single point (5 atoms, 1,600 k-points): 18 s on 4 vCPUs (Intel Xeon).", "Together these used 6.7 vCPU-minutes."]}}